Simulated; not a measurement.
{"formula": "Li5NpSe5", "space_group": "C2/m", "property": "magnetic ground state among collinear orders", "method": {"name": "r²SCAN", "program": "dft", "known_error": "On compounds of Ce, Yb and the actinides in our tests, it told rightly whether a magnet has a net moment or is an antiferromagnet in 29 of 41, and gave moments to 30 of 43 that have no magnetic order."}, "notes": ["The moments are spins alone, and a site's is that within a sphere whose radius is about 0.4 of its atom's shortest bond.", "A label such as Se1 counts that element's sites, in the structure's order.", "The values with spin–orbit coupling rest on a further run, with no atom moved and the spins started along c. All the others leave it out. A small change in an actinide's spin doesn't show that the coupling matters little.", "A partly filled 5f shell has several states in r²SCAN, and a calculation can end in one that is up to 0.1 eV per atom above the lowest, with another gap and another ranking of the magnetic orders.", "The moments on neptunium are the spins alone, without the orbital moment, which opposes the spin and is usually as large or larger. The real moments on neptunium, and their order, may be quite different, or they may vanish.", "r²SCAN puts the filled 5f levels of neptunium too high and the empty ones too low, so the real gap may be much wider than r²SCAN's.", "With spin–orbit coupling a gap in r²SCAN is usually too narrow, so it needn't be nearer the real one than the gap without."], "caution": "Some of these results are doubtful; see the notes after them.", "structure": {"cell": {"a": 12.639, "b": 5.543, "c": 7.695, "beta": 110.18}, "sites": [["Li", "2a", 0, 0, 0], ["Li", "4i", 0.3131, 0, 0.1882], ["Li", "4i", 0.3137, 0, 0.6314], ["Np", "2c", 0, 0, 0.5], ["Se", "2d", 0, 0.5, 0.5], ["Se", "4i", 0.1507, 0, 0.318], ["Se", "4i", 0.1711, 0, 0.8293]], "relaxed_in": "r²SCAN", "starting_structure": "a guess, made by putting other elements into a known structure and scaling its cell"}, "values": {"magnetic_order": "antiferromagnetic", "kind_of_order_is_decided_in_this_method": true, "net_moment_μB_per_formula_unit": 0.0, "site_moments_μB": {"Np": [2.56, -2.56], "Se1": [0.05, -0.05], "Se2": [0.08, -0.08], "Se3": [0.13, -0.13]}, "with_spin_orbit": {"sizes_of_spin_moments_μB": {"Np": 2.36}}, "without_it_on_the_same_k_points": {"sizes_of_spin_moments_μB": {"Np": 2.56}}, "list_of_orders": [{"order": "the ground state's order (spins opposed in none of the Np–Np pairs at 5.54 Å, all at 6.90 Å and all at 7.69 Å)", "energy_meV_per_magnetic_atom": -12.1}, {"order": "spins opposed in none of the Np–Np pairs at 5.54 Å, all at 6.90 Å and none at 7.69 Å", "energy_meV_per_magnetic_atom": -4.2}, {"order": "spins opposed in none of the Np–Np pairs at 5.54 Å, none at 6.90 Å and all at 7.69 Å", "energy_meV_per_magnetic_atom": -2.0}, {"order": "parallel spins", "energy_meV_per_magnetic_atom": 0}, {"order": "spins opposed in all of the Np–Np pairs at 5.54 Å, half at 6.90 Å and all at 7.69 Å", "energy_meV_per_magnetic_atom": 5.2}]}, "ground_state": {"method": "r²SCAN", "program": "dft", "energy_above_hull_meV_per_atom": 92}, "notes_on_the_results": {"notes": ["By their coarse meshes of k-points, the list's energies can be several meV off.", "Spins are parallel out to 5.54 Å, and opposed in all of the Np–Np pairs at 6.90 Å and in all at 7.69 Å. The pairs that Se bridges at over 140° are Np–Se–Np at 5.54 Å (180°), all parallel.", "This is the lowest state found from seven collinear starts. The list's distances and energies, per Np, are from rougher runs with fewer k-points, on the structure relaxed from parallel spins. With the full k-points, and relaxed only where that promised a gain, this state lies 12.3 meV per Np below parallel spins. Relaxing this order promised next to no gain, so its structure is the one to which the parallel start relaxed. The list leaves out further states, from +10.1 up."]}}